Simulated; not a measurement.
{"material": "amorphous Zn₆₄In₃₆ oxide", "family": "amorphous oxide semiconductors", "design": {"base": "Zn", "second": "In", "second_percent": 36, "third": null, "third_percent": 0, "fourth": null, "fourth_percent": 0}, "nominal_atomic_percent": {"In": 16.51, "O": 54.13, "Zn": 29.36}, "method": "One cell of this glass, which learned potentials quenched from the melt and DFT then relaxed. One cell's values scatter about the glass's. Springs kept the hot anions from pairing. So fast a quench leaves more disorder than a real glass has, and the composition may really crystallise or unmix. VASP then calculated the cells in r²SCAN+rVV10 at one k-point, without spin. A cell counts as relaxed if no force is over 0.15 eV/Å. A learned potential proposes how the ions follow a strain or a field, and directions in which it slides are pinned. That can leave one cell's modulus a fifth too high. The moduli are Voigt's averages, an upper bound. Neighbours are counted within 1.32 times the cation's usual distance to its three nearest anions, and their means are over the cations. The mean bond length averages each kind of bond's median. The formation energy is from the elements' crystals and molecules, whose runs had their own cutoff and k-meshes, with no correction. The electrons' responses are plain r²SCAN's. ε∞ is from our DFT code, by perturbation theory on a 3×3×3 mesh, with the cells as VASP had relaxed them. The ions' part of κ is VASP's, with Born charges from a finite field at one k-point. The spectrum is VASP's, of independent electrons on a 3×3×3 mesh, with the empty bands raised by HSE06's shift. Tauc's line is fitted where α is 30,000 to 200,000 per cm, and no gap is given where it ends well below the cells' lowest transitions. The index is at 633 nm, from our DFT code's ε∞, with that spectrum's dispersion.", "check_against_measurements": {"summary": "Against measurements on dense films and bulk glasses of oxides and oxynitrides, this method's mean error, and its root-mean-square error in a change, were: density 1% low and 5% (45 cases); Young's modulus 18% low and 21% (29 cases); index 1% high and 3% (34 cases); dielectric constant κ 3% low and 37% (76 cases); Tauc gap 13% low and 23% (31 cases, and 1 with no value). Over amorphous materials of all sorts, they were 1% high and 2% for 50 bond lengths, and 1% high and 13% for 53 coordination numbers. No formation energy or thermal conductivity was compared. Those cases had ε∞ from VASP's finite field at one k-point, so the index and κ with our DFT code's ε∞ haven't been compared with measurements.", "properties": {"density": {"bar": "met", "least_change_taken_as_resolved": "12%"}, "Young's modulus": {"bar": "missed, with an error in a change of 21% (23% among films), against a bar of 11% and 64% for predicting no change", "least_change_taken_as_resolved": "26%"}, "refractive index": {"bar": "missed, with an error in a change of 4.1% among films, against a bar of 3.5% and 19% for predicting no change", "least_change_taken_as_resolved": "7%"}, "dielectric constant κ": {"bar": "missed, with an error in a change of 37% (45% among films), against a bar of 15% and 90% for predicting no change", "least_change_taken_as_resolved": "57%"}, "mean bond length": {"bar": "missed, with an error in a change of 2.7% among films, against a bar of 2% and 22% for predicting no change", "least_change_taken_as_resolved": "4%"}, "mean coordination number": {"bar": "missed, with an error in a change of 13% (15% among films), against a bar of 10% and 69% for predicting no change", "least_change_taken_as_resolved": "17%"}}}, "atoms_in_the_cell": {"In": 16, "O": 53, "Zn": 29}, "density_g_per_cm3": 6.209, "youngs_modulus_gpa": 94.246, "mean_coordination": 4.733, "mean_bond_length_angstrom": 2.064, "formation_energy_ev_per_atom": -1.619, "static_dielectric_constant": 14.911, "refractive_index": 2.261, "bulk_modulus_gpa": 96.61, "shear_modulus_gpa": 35.234, "electronic_dielectric_constant": 4.608, "hse06_gap_between_levels_at_gamma_ev": 1.832, "failures": [], "structure_from_the_learned_potential": {"cubic_cell_side_angstrom": 10.813, "positions_angstrom": {"In": [[10.067, 4.459, 5.829], [0.635, 0.209, 4.49], [9.846, 2.202, 7.986], [10.585, 6.584, 9.03], [2.533, 5.341, 0.2], [5.07, 2.235, 8.107], [10.803, 8.061, 1.165], [10.377, 9.42, 7.054], [4.852, 5.586, 8.249], [5.005, 8.426, 1.303], [4.764, 1.076, 0.743], [7.75, 6.812, 6.78], [8.078, 0.895, 5.539], [1.985, 10.807, 1.295], [5.64, 4.969, 0.905], [7.601, 8.273, 9.583]], "O": [[9.437, 5.281, 7.926], [0.625, 1.628, 1.679], [1.026, 6.933, 2.597], [3.634, 5.724, 4.618], [9.039, 0.248, 7.404], [6.027, 7.627, 5.877], [1.1, 0.074, 6.549], [1.775, 9.781, 3.195], [5.549, 0.92, 9.583], [9.339, 7.259, 10.626], [6.655, 2.224, 4.554], [1.146, 4.197, 9.975], [8.303, 1.76, 1.7], [5.652, 3.968, 7.175], [5.833, 2.816, 1.029], [8.92, 8.087, 7.886], [9.394, 9.435, 1.898], [9.492, 0.704, 4.015], [3.586, 9.405, 0.167], [6.464, 7.384, 0.302], [7.416, 9.757, 4.913], [7.983, 7.116, 3.006], [3.58, 0.926, 2.517], [0.889, 7.956, 7.9], [7.684, 4.811, 0.307], [2.552, 8.157, 5.534], [0.76, 9.653, 0.002], [2.868, 5.677, 7.806], [1.125, 2.227, 4.36], [6.781, 6.251, 8.56], [9.701, 4.126, 3.469], [2.13, 4.352, 2.183], [3.027, 2.3, 7.75], [6.289, 0.944, 6.895], [2.957, 9.956, 8.433], [8.097, 2.719, 9.118], [0.611, 3.341, 7.042], [0.266, 1.338, 9.415], [8.814, 2.794, 6.246], [4.348, 4.643, 10.044], [4.313, 10.419, 5.496], [4.805, 8.45, 3.378], [4.042, 6.378, 1.362], [6.038, 10.322, 1.414], [8.298, 10.287, 10.134], [3.778, 2.78, 4.769], [8.041, 5.29, 5.47], [6.195, 9.294, 8.371], [2.793, 1.39, 10.66], [1.342, 7.003, 10.476], [10.418, 9.005, 4.993], [6.248, 4.603, 3.017], [0.604, 5.883, 5.164]], "Zn": [[1.054, 7.971, 4.243], [6.824, 2.629, 2.717], [5.005, 1.364, 5.168], [2.941, 6.109, 2.925], [5.974, 9.627, 6.405], [2.143, 2.511, 5.961], [2.516, 2.568, 3.042], [4.285, 7.433, 5.077], [4.795, 4.299, 4.258], [7.078, 3.631, 5.959], [6.679, 8.159, 3.967], [7.73, 2.731, 0.167], [3.735, 10.083, 3.651], [4.655, 9.923, 9.335], [8.072, 5.26, 3.513], [9.934, 2.234, 2.802], [9.002, 9.47, 3.737], [7.924, 10.613, 1.308], [2.74, 9.801, 6.537], [7.32, 0.318, 8.612], [1.079, 2.556, 0.099], [7.984, 4.718, 9.137], [10.103, 10.743, 10.275], [2.003, 3.982, 8.26], [0.55, 5.07, 3.243], [1.828, 6.619, 6.513], [2.049, 8.652, 9.592], [8.061, 6.601, 1.158], [2.129, 0.876, 8.82]]}}, "structure_relaxed_by_dft": {"cubic_cell_side_angstrom": 10.7, "positions_angstrom": {"In": [[9.949, 4.517, 5.808], [0.147, 10.503, 4.002], [9.708, 2.417, 7.967], [0.057, 6.248, 9.061], [2.956, 5.467, 10.178], [5.276, 2.589, 8.406], [0.218, 8.082, 1.183], [10.295, 9.397, 6.998], [5.038, 5.803, 7.764], [5.084, 8.254, 1.282], [4.774, 0.932, 0.918], [7.505, 7.263, 6.427], [7.867, 0.873, 5.652], [1.926, 0.101, 1.202], [5.711, 4.861, 0.966], [7.768, 8.197, 9.511]], "O": [[9.633, 4.811, 8.093], [0.204, 1.457, 1.232], [0.993, 6.662, 2.514], [3.502, 5.567, 4.298], [8.974, 0.344, 7.426], [5.371, 7.385, 6.336], [1.06, 0.036, 6.076], [1.564, 9.436, 2.842], [5.594, 0.946, 9.677], [9.485, 7.15, 10.515], [6.392, 2.141, 4.629], [1.311, 4.323, 9.681], [8.174, 1.827, 1.72], [5.385, 4.024, 6.703], [5.703, 2.763, 1.12], [8.869, 8.08, 7.72], [9.547, 9.341, 2.198], [8.956, 0.625, 3.956], [3.825, 9.578, 0.305], [6.596, 7.32, 0.326], [7.245, 9.256, 5.205], [8.065, 6.945, 2.926], [3.466, 0.786, 2.576], [0.871, 7.832, 7.808], [7.731, 4.705, 0.347], [2.517, 8.081, 5.357], [0.775, 9.642, 10.578], [2.944, 5.698, 7.887], [0.852, 1.798, 3.868], [6.966, 6.299, 8.344], [9.531, 4.057, 3.574], [1.929, 3.994, 2.006], [3.303, 2.271, 7.732], [6.129, 0.944, 7.0], [2.95, 9.972, 8.286], [7.657, 2.771, 8.941], [0.679, 3.209, 6.753], [0.359, 1.53, 9.197], [8.692, 2.826, 6.176], [4.83, 4.517, 9.608], [4.353, 10.27, 5.31], [4.633, 8.374, 3.279], [4.086, 6.205, 1.123], [6.2, 10.219, 1.936], [8.346, 10.228, 10.238], [3.398, 2.623, 4.846], [7.998, 5.469, 5.549], [6.22, 9.205, 8.442], [2.83, 1.585, 10.679], [1.618, 7.06, 10.36], [10.173, 8.68, 4.983], [6.114, 4.517, 3.134], [0.693, 5.805, 5.181]], "Zn": [[0.932, 7.569, 4.252], [6.716, 2.552, 2.824], [4.731, 1.489, 5.614], [2.824, 5.759, 2.558], [5.651, 9.51, 6.614], [1.659, 1.974, 5.668], [2.533, 2.475, 3.079], [4.241, 7.217, 4.784], [4.656, 4.105, 4.561], [7.045, 3.715, 5.863], [6.024, 9.688, 3.779], [7.58, 2.652, 0.153], [3.303, 9.802, 3.667], [4.637, 9.962, 9.231], [7.88, 5.188, 3.589], [9.801, 2.191, 2.831], [8.656, 8.525, 3.755], [8.123, 10.541, 1.571], [2.693, 9.705, 6.39], [7.313, 0.332, 8.695], [1.229, 2.86, 0.287], [7.91, 4.794, 9.046], [10.081, 0.371, 10.424], [2.128, 3.814, 7.87], [0.436, 4.868, 3.037], [1.89, 6.6, 6.514], [1.94, 8.679, 9.305], [8.237, 6.434, 1.138], [2.244, 1.085, 8.841]]}}, "run_times": ["melt and quench on the learned potential PET-MAD-S 1.6, 6 runs (96 to 98 atoms): 2,405 to 6,053 s each on 16 vCPUs (AMD EPYC, Intel Xeon).", "r²SCAN response to a field in our DFT code, 4 runs (96 to 98 atoms): 27 to 34 s each on one H100."]}